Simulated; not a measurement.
{"formula": "HgPbP14", "space_group": "Pnma", "property": "point defect", "of": {"defect": "Se on P's site", "site": ["P", "8d", 0.1387, 0.0484, 0.1357]}, "method": {"name": "HSE06 supercell at one k-point, with the atoms held where r²SCAN left them after a search in PBEsol, and corrected for its size", "program": "VASP 6.6.1, with our DFT code for the band gap and the permittivities, and pydefect 0.10.1 for the correction"}, "notes": ["Only the nearest neighbours are listed, so longer bonds may be left out."], "caution": "The crystal's structure or ground state is in some doubt; see the notes after the results.", "structure": {"cell": {"a": 13.229, "b": 9.874, "c": 11.041}, "sites": [["Hg", "4c", 0.1851, 0.25, -0.0004], ["Pb", "4c", 0.3256, 0.25, 0.5917], ["P", "4c", 0.0279, 0.25, 0.8395], ["P", "4c", 0.0887, 0.25, 0.3936], ["P", "4c", 0.3276, 0.25, 0.8464], ["P", "4c", 0.4502, 0.25, 0.2233], ["P", "8d", 0.0249, 0.5766, 0.8472], ["P", "8d", 0.0799, 0.5784, 0.4107], ["P", "8d", 0.0598, 0.0831, 0.7128], ["P", "8d", 0.1387, 0.0484, 0.1357], ["P", "8d", 0.1788, 0.0771, 0.326]], "relaxed_in": "r²SCAN", "starting_structure": "a measured one from the Crystallography Open Database"}, "values": {"host_band_gap_eV": 2.04, "stable_charges": [1, -1], "further_charges_may_be_stable": true, "transition_levels": [{"charges": "+1/-1", "above_valence_band_eV": 1.57, "below_conduction_band_eV": 0.47}]}, "ground_state": {"method": "r²SCAN", "program": "our DFT code", "energy_above_hull_meV_per_atom": 0, "magnetic_order": "none"}, "notes_on_the_results": {"notes": ["Charges from +1 to −1 were calculated, in a supercell of 64 atoms whose images lie 9.9 Å apart. There, at one mean-value k-point, away from Γ, VASP relaxed 14 defect structures with PBEsol, and then, with r²SCAN, the best at each charge that the defect held. A relaxation stops, often at its first step in the second functional, once it is predicted to gain under 4 meV more in the first or 8 meV in the second, and that gain is counted. One that runs out of steps may have up to 50 meV left. The size correction (after Kumagai and Oba) uses a static permittivity of 11.0 to 18.9 by axis. Of three sites it is on the one that is lowest at a charge of +1, by 0.67 and 0.70 eV in PBEsol. Its other charges were started only there, and on another site its levels may differ. Of the nine sites that P has, only three were calculated.", "VASP then ran HSE06 on three of the defect's structures and on the perfect cell, with the atoms held. Those are the states that were stable in r²SCAN or might become so, and the hybrid hasn't tested any other charge. The valence-band top is the perfect cell's highest level, moved by r²SCAN's step from its k-point to the true top, and the gap of 2.0 eV is HSE06's by our DFT code. These values leave out spin–orbit coupling, which narrows the ground state's gap by 0.03 eV.", "As the Fermi level rises through the gap, the defect's charge goes from +1 to −1. (+1/−1) lies 1.57 eV above the valence-band top and 0.47 eV below the conduction-band bottom. It takes more than one electron at once, but there the charge 0 lies 0.05 eV higher, so near that a negative U isn't shown.", "Counting from the valence-band top, the study from r²SCAN's energies, in the same gap, has (+1/−1) at 1.48 eV.", "At a charge of +1, it has 2 P at 2.30 Å, where P had 2 P at 2.19 Å and 1 Hg at 2.57 Å (of which 1 Hg is now 3.01 Å away). At a charge of −1, it has 1 P at 2.31 Å and 1 Hg at 2.71 Å, where P had 2 P at 2.19 Å and 1 Hg at 2.57 Å (of which 1 P is now 3.48 Å away), and lies 1.1 Å off the site.", "The remaining notes are on the crystal's structure and ground state.", "The crystal's relaxation moved far from the starting structure.", "Its volume ends 6% larger than in the measured structure from which it began, which is beyond the usual error.", "Spin–orbit coupling narrows the gap in r²SCAN little, if at all. In our tests on such compounds of Pb, Bi or Po, that gap was typically 20 to 30% narrower than HSE06's, which may itself be too wide."], "on_the_method": {"known_error": "Twenty donors' levels were 0.13 eV from measured ones on average, but the eight deeper than 0.1 eV were 0.3 off and the worst 1.2."}}, "run_times": {"this_property": ["Our DFT code, r²SCAN single point (64 atoms, 8 k-points): 16 s on 16 vCPUs (AMD EPYC).", "Our DFT code, HSE06 single point with band energies (64 atoms, 4 k-points, bands at 2 k-points): 8.0 min on 32 vCPUs (AMD EPYC).", "Our DFT code, r²SCAN single point with band energies (64 atoms, 3×3×3 k-mesh, bands at 4 k-points): 22 s on 16 vCPUs (AMD EPYC).", "Our DFT code, r²SCAN DFPT Γ-point phonons, permittivity and Born charges with their ground state (64 atoms, 18 k-points, further k-points of its own for the field's response): 14 min on 16 vCPUs (AMD EPYC).", "pydefect, finite-size charge corrections, 15 runs: 2 to 3 s each on 4 vCPUs (AMD EPYC), summing to 38 s.", "Its runs, timed or not, include those on the perfect crystal, and the semilocal search for the defect's structures."]}}